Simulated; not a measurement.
{"formula": "Au4Sn2BiSb", "space_group": "I4/mmm", "property": "Bader charges", "method": {"name": "r²SCAN, with Bader's analysis of the density", "program": "our DFT code", "known_error": "In our tests on over 100 crystals, our DFT code's and VASP's mean charges of an element differed by 0.01 e in the median, and by about 0.3 e at most, in perchlorates, where our DFT code's match a calculation with all the electrons."}, "notes": ["Sites are numbered by element in the order of the structure's list, and are given only where an element's atoms differ by 0.05 e or more.", "A Bader charge is not an oxidation state: in a salt it's usually smaller, and in an alloy it also counts how the atoms share the space.", "Our own script averages the atoms' charges, and gives any maximum of the density on a bond between two like atoms of a non-metal or metalloid to those atoms.", "Electrons between the atoms, as in an electride, count as an atom's unless the density has a maximum there.", "The values leave out spin–orbit coupling."], "values": {"mean_charges_e": {"Au": -0.67, "Sn": 0.75, "Bi": 0.65, "Sb": 0.54}, "charges_of_unlike_sites_e": {"Au1": -0.64, "Au2": -0.71}, "mean_basin_volumes_Å3": {"Au": 25.2, "Sn": 21.2, "Bi": 23.7, "Sb": 22.8}}, "structure": {"cell": {"a": 5.743, "c": 11.514}, "sites": [["Au", "4c", 0, 0.5, 0], ["Au", "4e", 0, 0, 0.2551], ["Sn", "4d", 0, 0.5, 0.25], ["Bi", "2a", 0, 0, 0], ["Sb", "2b", 0, 0, 0.5]], "relaxed_in": "r²SCAN", "starting_structure": "a calculated one from the Alexandria database"}, "ground_state": {"method": "r²SCAN", "program": "our DFT code", "energy_above_hull_meV_per_atom": 42, "magnetic_order": "none"}, "notes_on_the_results": {"notes": ["The remaining notes are on the crystal's structure and ground state.", "The crystal's relaxation began in space group Fmmm with 8 atoms in the primitive cell, and ended within 0.03 Å of the higher symmetry of space group I4/mmm."]}, "run_times": {"this_property": ["Our DFT code, r²SCAN single point with Bader charges (8 atoms, 432 k-points): 29 s on 4 vCPUs (AMD EPYC)."]}}